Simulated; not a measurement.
{"formula": "Ba(BrO3)2·H2O", "space_group": "C2/c", "property": "phonon spectrum", "method": {"name": "harmonic phonons by finite displacements in r²SCAN", "program": "The DFT code for the forces and phonopy 4.13 for the interpolation, with our own scripts for the force constants and sums", "known_error": "In our tests of r²SCAN on insulators without moments, the highest optical frequency at Γ, without any longitudinal shift, was typically 1.3% from the measured one (91 crystals) and the entropy at 298 K 1.2% (62), with nine in ten within about 6 and 4%, but one soft polar mode was 30% too low."}, "notes": ["The force constants are from frozen waves at 6 distinct wavevectors, on a superlattice that is at least 15 Å across.", "The LO–TO splitting is from Born charges and ε∞ found by perturbation theory with r²SCAN.", "The optical frequencies at Γ are without the shift of the longitudinal modes.", "The sums over the modes are given whether or not the crystal survives to each temperature, and leave out anharmonicity and thermal expansion.", "An instability between the calculated wavevectors could be missed, as could a weak one to a uniform strain.", "The Debye temperature is that of a Debye spectrum with the same mean frequency, and can lie far from the usual one, which rests on the sound waves.", "Wavevectors q are in the reciprocal axes of the conventional cell.", "The remaining notes are on the crystal's structure and ground state.", "The gap in r²SCAN is typically 20 to 30% too narrow, by our tests."], "caution": "Some of these results are doubtful; see the notes after them.", "values": {"has_imaginary_modes": false, "highest_frequency_cm-1": 3670, "optical_frequencies_at_gamma_cm-1": [26, 32, 62, 71, 72, 73, 78, 78, 91, 94, 103, 104, 105, 107, 109, 118, 123, 127, 136, 139, 150, 150, 150, 154, 158, 168, 171, 179, 179, 221, 228, 249, 257, 352, 355, 359, 363, 375, 378, 379, 388, 414, 427, 432, 434, 476, 516, 563, 567, 626, 641, 761, 770, 774, 779, 781, 787, 790, 805, 821, 825, 830, 836, 1600, 1603, 3575, 3578, 3652, 3654], "highest_longitudinal_frequency_at_gamma_cm-1": 3670, "frequencies_at_zone_boundary_cm-1": {"q = (1, 0, 1/2)": [21, 21, 42, 42, 63, 63, 76, 76, 85, 85, 86, 86, 97, 97, 107, 107, 110, 110, 120, 120, 126, 126, 138, 138, 146, 146, 162, 162, 180, 180, 182, 182, 220, 220, 253, 253, 355, 355, 363, 363, 375, 375, 383, 383, 425, 425, 434, 434, 511, 511, 564, 564, 633, 633, 761, 761, 784, 784, 798, 798, 805, 805, 825, 825, 836, 836, 1602, 1602, 3577, 3577, 3653, 3653], "q = (1/2, 1/2, 0)": [21, 39, 51, 53, 59, 63, 65, 76, 77, 83, 86, 86, 92, 95, 103, 108, 110, 113, 117, 121, 125, 134, 140, 142, 143, 151, 155, 165, 170, 174, 189, 192, 216, 227, 251, 253, 355, 359, 360, 369, 373, 379, 381, 384, 420, 429, 429, 436, 490, 509, 567, 571, 634, 635, 763, 770, 772, 780, 783, 802, 802, 814, 827, 827, 832, 844, 1600, 1602, 3578, 3578, 3654, 3656], "q = (1, 0, 0)": [28, 28, 53, 59, 69, 70, 73, 75, 76, 87, 90, 93, 96, 98, 108, 109, 111, 111, 113, 114, 119, 130, 135, 136, 142, 151, 156, 173, 178, 181, 194, 196, 217, 218, 251, 256, 356, 358, 362, 366, 370, 375, 379, 387, 419, 424, 432, 446, 496, 501, 570, 583, 627, 638, 760, 765, 772, 779, 783, 798, 798, 819, 820, 827, 833, 861, 1601, 1601, 3576, 3579, 3656, 3659], "q = (1/2, 1/2, 1/2)": [29, 38, 40, 48, 61, 62, 66, 72, 78, 82, 84, 91, 92, 93, 102, 105, 112, 114, 118, 123, 125, 129, 136, 145, 145, 151, 158, 167, 176, 177, 180, 182, 223, 223, 251, 253, 353, 356, 366, 368, 372, 375, 385, 387, 418, 422, 433, 441, 488, 510, 567, 573, 627, 640, 765, 772, 772, 778, 786, 800, 800, 813, 823, 828, 838, 838, 1600, 1602, 3576, 3581, 3655, 3657], "q = (0, 0, 1/2)": [30, 30, 47, 47, 56, 56, 80, 80, 84, 84, 91, 91, 94, 94, 102, 102, 109, 109, 112, 112, 122, 122, 142, 142, 153, 153, 165, 165, 169, 169, 185, 185, 225, 225, 254, 254, 358, 358, 368, 368, 371, 371, 382, 382, 421, 421, 433, 433, 495, 495, 576, 576, 636, 636, 764, 764, 778, 778, 790, 790, 811, 811, 823, 823, 849, 849, 1601, 1601, 3578, 3578, 3660, 3660]}, "dispersion_cm-1": {"(ζ, 0, 0)": {"ζ = 0": [0, 0, 0, 26, 32, 62, 71, 72, 73, 78, 81, 91, 103, 104, 105, 107, 109, 115, 118, 127, 127, 136, 139, 150, 151, 154, 158, 162, 168, 171, 179, 184, 226, 228, 249, 257, 355, 359, 362, 363, 375, 378, 383, 388, 414, 427, 434, 434, 487, 516, 567, 577, 626, 641, 761, 770, 774, 779, 787, 790, 805, 813, 821, 830, 836, 860, 1600, 1603, 3575, 3578, 3654, 3658], "ζ = 1/2*": [23, 27, 38, 40, 64, 68, 72, 75, 80, 84, 87, 92, 93, 98, 101, 105, 109, 112, 116, 116, 125, 129, 140, 145, 149, 151, 158, 163, 169, 182, 187, 189, 222, 222, 250, 256, 355, 361, 363, 366, 372, 375, 382, 383, 420, 425, 434, 436, 493, 508, 566, 580, 634, 634, 762, 765, 771, 783, 784, 799, 808, 812, 823, 825, 832, 861, 1601, 1602, 3577, 3577, 3656, 3656], "ζ = 1": [28, 28, 53, 59, 69, 70, 73, 75, 76, 87, 90, 93, 96, 98, 108, 109, 111, 111, 113, 114, 119, 130, 135, 136, 142, 151, 156, 173, 178, 181, 194, 196, 217, 218, 251, 256, 356, 358, 362, 366, 370, 375, 379, 387, 419, 424, 432, 446, 496, 501, 570, 583, 627, 638, 760, 765, 772, 779, 783, 798, 798, 819, 820, 827, 833, 861, 1601, 1601, 3576, 3579, 3656, 3659]}, "(0, ζ, 0)": {"ζ = 0": [0, 0, 0, 26, 32, 62, 71, 72, 73, 78, 78, 94, 99, 103, 104, 105, 107, 118, 123, 125, 127, 136, 139, 150, 150, 151, 154, 158, 168, 178, 179, 179, 221, 228, 256, 257, 352, 359, 363, 363, 375, 378, 379, 396, 414, 427, 432, 438, 476, 516, 563, 567, 627, 641, 761, 770, 779, 781, 787, 788, 805, 811, 825, 829, 830, 836, 1600, 1605, 3575, 3587, 3652, 3654], "ζ = 1/2*": [10, 35, 48, 56, 58, 66, 68, 74, 75, 79, 80, 90, 91, 96, 97, 109, 111, 115, 119, 119, 126, 133, 138, 144, 147, 150, 152, 167, 172, 182, 186, 191, 216, 225, 251, 253, 355, 356, 361, 371, 371, 377, 378, 392, 416, 429, 429, 442, 482, 511, 565, 575, 628, 639, 764, 768, 772, 780, 781, 796, 806, 813, 822, 829, 831, 846, 1600, 1602, 3575, 3583, 3654, 3656], "ζ = 1": [28, 28, 53, 59, 69, 70, 73, 75, 76, 87, 90, 93, 96, 98, 108, 109, 111, 111, 113, 114, 119, 130, 135, 136, 142, 151, 156, 173, 178, 181, 194, 196, 217, 218, 251, 256, 356, 358, 362, 366, 370, 375, 379, 387, 419, 424, 432, 446, 496, 501, 570, 583, 627, 638, 760, 765, 772, 779, 783, 798, 798, 819, 820, 827, 833, 861, 1601, 1601, 3576, 3579, 3656, 3659]}, "(0, 0, ζ)": {"ζ = 0": [0, 0, 0, 26, 36, 62, 71, 72, 73, 78, 78, 91, 98, 103, 104, 107, 108, 109, 118, 127, 133, 136, 139, 150, 151, 154, 154, 158, 168, 171, 179, 187, 228, 230, 249, 257, 355, 359, 363, 363, 375, 378, 379, 388, 414, 427, 433, 434, 476, 516, 567, 579, 626, 641, 761, 774, 774, 779, 787, 790, 805, 813, 821, 830, 836, 857, 1600, 1603, 3575, 3578, 3654, 3670], "ζ = 1/4*": [22, 24, 34, 35, 54, 64, 68, 73, 76, 79, 85, 89, 95, 98, 104, 105, 107, 113, 114, 121, 128, 129, 141, 145, 151, 155, 157, 162, 166, 176, 180, 186, 226, 228, 250, 256, 356, 360, 362, 366, 374, 375, 380, 386, 416, 424, 434, 434, 481, 510, 570, 579, 630, 640, 761, 769, 776, 780, 788, 791, 807, 813, 821, 828, 840, 855, 1600, 1603, 3576, 3579, 3656, 3667], "ζ = 1/2": [30, 30, 47, 47, 56, 56, 80, 80, 84, 84, 91, 91, 94, 94, 102, 102, 109, 109, 112, 112, 122, 122, 142, 142, 153, 153, 165, 165, 169, 169, 185, 185, 225, 225, 254, 254, 358, 358, 368, 368, 371, 371, 382, 382, 421, 421, 433, 433, 495, 495, 576, 576, 636, 636, 764, 764, 778, 778, 790, 790, 811, 811, 823, 823, 849, 849, 1601, 1601, 3578, 3578, 3660, 3660]}}, "density_of_states": {"bin_width_cm-1": 200, "percent_of_modes": [44, 17, 11, 11, 8, 0, 0, 0, 3, 0, 0, 0, 0, 0, 0, 0, 0, 3, 3]}, "mean_frequency_cm-1": 553, "mean_frequency_by_element_cm-1": {"Ba": 91, "H": 1667, "Br": 255, "O": 385}, "debye_temperature_of_the_mean_frequency_K": 1060, "widest_gap_cm-1": 1970, "branch_groups": [{"branches": 32, "range_cm-1": [0, 196], "kinetic_energy_percent": {"O": 56, "Br": 26, "Ba": 18}}, {"branches": 2, "range_cm-1": [214, 230], "kinetic_energy_percent": {"O": 86}}, {"branches": 2, "range_cm-1": [249, 257], "kinetic_energy_percent": {"O": 81}}, {"branches": 8, "range_cm-1": [352, 396], "kinetic_energy_percent": {"O": 89}}, {"branches": 4, "range_cm-1": [414, 446], "kinetic_energy_percent": {"O": 73, "Br": 20}}, {"branches": 2, "range_cm-1": [476, 516], "kinetic_energy_percent": {"H": 79, "O": 17}}, {"branches": 2, "range_cm-1": [563, 583], "kinetic_energy_percent": {"H": 92}}, {"branches": 2, "range_cm-1": [626, 641], "kinetic_energy_percent": {"H": 96}}, {"branches": 12, "range_cm-1": [759, 863], "kinetic_energy_percent": {"O": 83, "Br": 17}}, {"branches": 2, "range_cm-1": [1600, 1605], "kinetic_energy_percent": {"H": 93}}, {"branches": 2, "range_cm-1": [3575, 3587], "kinetic_energy_percent": {"H": 96}}, {"branches": 2, "range_cm-1": [3652, 3670], "kinetic_energy_percent": {"H": 92}}], "zero_point_energy_meV_per_atom": 102.8, "vibrational_free_energy_meV_per_atom": {"50 K": 102, "100 K": 99, "200 K": 85, "298 K": 64, "600 K": -34, "1000 K": -216}, "vibrational_entropy_J_per_K_mol_atoms": {"50 K": 3.5, "100 K": 8.9, "200 K": 17.5, "298 K": 24.0, "600 K": 37.7, "1000 K": 49.1}, "isochoric_heat_capacity_J_per_K_mol_atoms": {"50 K": 5.6, "100 K": 10.0, "200 K": 14.9, "298 K": 17.7, "600 K": 21.3, "1000 K": 22.8}, "isochoric_specific_heat_at_298_K_J_per_g_K": 0.516, "mean_on_site_force_constant_N_per_m": {"Ba": 85, "H": 277, "Br": 646, "O": 269}, "rms_displacement_along_one_axis_at_298_K_Å": null, "rms_displacement_along_one_axis_at_0_K_Å": null, "rms_displacement_by_axis_at_298_K_Å": null}, "measured": ["Measured: heat capacity 53.5 cal/(mol K) for Ba(BrO3)2(H2O) (298 K).", "Measured: heat capacity 18.44 J/(K·mol of atoms) (298.15 K).", "Measured: heat capacity 221.3 J/(mol K) for Ba(BrO3)2(H2O), or 18.44 J/(K·mol of atoms) (298.15 K).", "Measured: standard entropy 288 J/(mol K) for Ba(BrO3)2(H2O) (298.15 K).", "Measured: standard entropy 292.5 J/(mol K) for Ba(BrO3)2(H2O) (298 K).", "Measured: standard entropy 292.5 J/(mol K) for Ba(BrO3)2(H2O), or 24.38 J/(K·mol of atoms) (298 K)."], "structure": {"cell": {"a": 12.872, "b": 7.937, "c": 9.061, "beta": 131.64}, "sites": [["Ba", "4e", 0, 0.1404, 0.25], ["H", "8f", 0.0373, 0.2703, 0.8631], ["Br", "8f", 0.1909, 0.4716, 0.6916], ["O", "4e", 0, 0.8003, 0.25], ["O", "8f", 0.1011, 0.3485, 0.105], ["O", "8f", 0.1459, 0.0313, 0.6319], ["O", "8f", 0.189, 0.408, 0.5148]], "relaxed_in": "r²SCAN", "starting_structure": "a measured one from the Crystallography Open Database"}, "ground_state": {"method": "r²SCAN", "program": "dft", "energy_above_hull_meV_per_atom": 98, "magnetic_order": "none"}, "notes_on_the_results": {"notes": ["No mode is imaginary at the wavevectors that were calculated. Between them the interpolation dips to 5i cm⁻¹ in a few modes, which is probably its own error. Calculated directly at q = (0, 1/3, 0), where it gave 5i, the lowest mode is 9 cm⁻¹.", "The zone's boundary is listed only where a wave doubles the cell. The softest mode there has 53% of its kinetic energy on O, 32% on Br and 15% on Ba. O moves furthest.", "The displacements are unsettled and may be far off, and the sums at 50 to 200 K are less sure than the rest, since they rest on the longest waves, which the interpolation makes too soft.", "The dispersion's lines are in the reciprocal axes of the conventional cell, and run from Γ up to the wave that doubles the primitive cell. A point with * is interpolated, which is least sure for the lowest branches, and can make a real mode imaginary. At ζ = 0 the longitudinal modes have their shift for that direction. Here the interpolation may well make the lowest modes too soft."]}, "run_times": {"this_property": ["r²SCAN single point, 40 runs (24 atoms): from 17 s to 30 s (both of those: 32 k-points) on 4 vCPUs (AMD EPYC), summing to 16 min.", "r²SCAN single point, 148 runs: from 11 s (48 atoms, 16 k-points) to 60 s (144 atoms, 9 k-points) on 16 vCPUs, summing to 48 min.", "r²SCAN DFPT permittivity and Born charges with their ground state (24 atoms, 3×3×3 k-mesh, further k-points of its own for the field's response): 15 s on 16 vCPUs (AMD EPYC).", "phonopy, phonon spectrum and thermal properties from given force constants (24 atoms): 13 s on 4 vCPUs (AMD EPYC).", "phonopy, phonon density of states from given force constants (24 atoms): 5 s on 4 vCPUs (AMD EPYC).", "phonopy, phonon dispersion from given force constants (24 atoms): 2 s on 4 vCPUs (AMD EPYC).", "Together these used 14 vCPU-hours."]}}